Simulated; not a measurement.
{"step": "CH3C(C)C(CH)(CH3)O* + O* → CH3C(C)C(C)(CH3)O* + OH*", "face": "Ru(0001)", "about": "Part of a network of reactions for the thermal atomic layer deposition of Ru on itself. The slab was cut from the crystal at rev-vdW-DF2's lattice (a = 2.711, c = 4.276 Å), and is 6.4 Å thick, with its lowest 50% of atoms held. In rev-vdW-DF2's tests of this slab with Cl, CO and an adatom, a finer k-mesh than the energies' moved an energy of adsorption by up to 0.01 eV (0.5%), a wider cell (where the site was the same) by 0.01 eV (0.6%), and more held layers by 0.07 eV (3.3%), where the percentages are of those energies' mean size.", "method": "Plane-wave PAW DFT in our DFT code. rev-vdW-DF2 made the structures and vibrations, from starts that learned potentials proposed, and r²SCAN+rVV10, optB88-vdW and RPBE are single points on those structures. optB88-vdW is close kin to rev-vdW-DF2, so their agreement shows little, and RPBE has no dispersion, so it binds large fragments too weakly. A star marks what is adsorbed. Each fragment is alone in its cell on a clean face, where a film that grows is crowded and rough. Energies are electronic, with no zero-point energy unless they say so. The slab is Ru64, with its lowest 32 atoms held, in a cell of 1.02 nm² by 25 Å, with a dipole correction. Its k-mesh is 2×2 shifted for structures and 3×3 shifted for energies, which are extrapolated from a Gaussian smearing of 0.2 eV. Each energy had a search for lower electronic states. rev-vdW-DF2's also tested for a magnet, and the other methods have spin only where it found one. Wavenumbers are with the slab held still, so by the reduced mass the stretch of a bond to one of its atoms is too low, by up to about half where that atom is much the lighter. Reactants and products are each at their lowest found, and apart, from runs that aren't among those timed here. Atoms count as bonded within 1.22 times the sum of their covalent radii plus 0.1 Å, and hollows of different stacking aren't told apart.", "search": "The learned potential PET-MAD began 18 scans and 40 guesses with the bonds half made, and refined the lowest, which it also tried at 24 other places. Another learned potential climbed from 32 copies of the lowest tops. DFT tried 3 of the lowest paths, and a lower one may exist. Moves between sites and conformers are taken to be faster than the step. One calculator jumped between all these structures, which is the likely cause of any warning on its trajectory's energy.", "known_errors": ["Against 15 barriers of small molecules on Ru, Rh, Ir and NiAl, derived from measurements (three are those of functionals that match molecular beams, one of them RPBE), the mean absolute error was 0.41 eV (46% of the mean size) in rev-vdW-DF2, 0.50 (55%) in r²SCAN+rVV10, 0.35 (39%) in optB88-vdW and 0.16 (18%) in RPBE. On average rev-vdW-DF2 put the 7 from the gas 0.56 eV (77%) too low, the 5 splittings on the surface 0.29 eV (31%) too low and the 3 recombinations 0.28 eV (22%) too high. In rev-vdW-DF2, 29 differences between them of over 0.2 eV (0.87 on average) were 58% off, and 86% had the right sign. So rev-vdW-DF2 missed our pass mark (0.2 eV and 25%, with differences under 50% off and 85% right in sign). RPBE met it. Trends between faces are barely tested. No measured case had a halogen, a precursor or a large ligand, or was on Mo or a silicide.", "A random 162 steps were searched again on PET-MAD alone, about three times as hard and from another seed. In rev-vdW-DF2 its top was over 0.1 eV lower (about 14% of a typical barrier) in 24, and that much higher in 11. Only 10 of the lower ones were converged saddles that lead to the products, and those were at most 0.5 eV lower.", "As a test of the program alone, VASP made r²SCAN+rVV10 single points on the same structures for 1099 steps of smaller fragments without spin. Its barriers differed from our DFT code's by a mean 0.004 eV (0.6% of their mean size), and by at most 0.03."], "outcome": "The top is a saddle that was converged on DFT's forces, with a negative curvature along its mode. DFT relaxations from its two sides gave the structures before and after it. Those could stop at 0.05 eV/Å, so either may be a shelf and no true minimum.", "top_above_the_reactants_eV": {"rev-vdW-DF2": 1.46, "r²SCAN+rVV10": 1.54, "optB88-vdW": 1.53, "RPBE": 1.49, "range": "0.08 eV, 5% of their mean size (0.08 eV without RPBE)"}, "reaction_energy_eV": {"rev-vdW-DF2": 0.34, "r²SCAN+rVV10": 0.33, "optB88-vdW": 0.36, "RPBE": 0.32, "range": "0.04 eV, 12% of their mean size (0.03 eV without RPBE)", "signs": "agree"}, "rates": {"about": "By transition-state theory, at kT/h over the highest in free energy of the top and the two sides, with no tunnelling, diffusion or count of equivalent paths. Where two fragments meet, a constant is per site, and is to be multiplied by both coverages. The adsorbate's atoms vibrate harmonically on a rigid slab, with imaginary modes and those under 50 cm⁻¹ raised to that, which understates the entropy of what is loosely bound.", "°C": [200, 300, 400], "forward": {"rev-vdW-DF2_zero_point_change_to_the_top_eV": -0.12, "rev-vdW-DF2_prefactor_over_the_top_at_300_°C_per_s": "1.3e+13", "log10_rate_constant_per_s": {"rev-vdW-DF2": [-1.2, 1.4, 3.2], "r²SCAN+rVV10": [-2.1, 0.7, 2.6], "optB88-vdW": [-1.9, 0.8, 2.7], "RPBE": [-1.5, 1.1, 2.9], "range": [0.9, 0.7, 0.6], "range_without_RPBE": [0.9, 0.7, 0.6]}}, "backward": {"rev-vdW-DF2_zero_point_change_to_the_top_eV": -0.13, "rev-vdW-DF2_prefactor_over_the_top_at_300_°C_per_s": "4.0e+12", "log10_rate_constant_per_s": {"rev-vdW-DF2": [2.0, 3.9, 5.2], "r²SCAN+rVV10": [1.2, 3.2, 4.6], "optB88-vdW": [1.6, 3.5, 4.9], "RPBE": [1.6, 3.5, 4.9], "range": [0.8, 0.7, 0.6], "range_without_RPBE": [0.8, 0.7, 0.6]}}}, "in_rev-vdW-DF2": {"apart": {"CH3C(C)C(CH)(CH3)O*": "C to 3 Ru (×2); C to 1 Ru; O to 2 Ru", "O*": "O to 3 Ru", "CH3C(C)C(C)(CH3)O*": "C to 3 Ru (×2); C to 1 Ru; O to 2 Ru", "OH*": "O to 3 Ru"}, "along_the_path": {"before": {"eV_against_the_top_on_the_structures_mesh": -1.01, "parting_C8–H9_Å": 1.12, "forming_H9–O15_Å": 2.39, "bonded": "C to 3 Ru (×2); C to 1 Ru; O to 2 Ru; O to 3 Ru"}, "top": {"eV_against_the_top_on_the_structures_mesh": 0.0, "parting_C8–H9_Å": 1.5, "forming_H9–O15_Å": 1.31, "bonded": "C to 3 Ru (×2); C to 1 Ru; H to 1 Ru; O to 2 Ru; O to 3 Ru"}, "after": {"eV_against_the_top_on_the_structures_mesh": -0.99, "parting_C8–H9_Å": 4.22, "forming_H9–O15_Å": 0.97, "bonded": "C to 3 Ru (×2); C to 1 Ru; O to 2 Ru; O to 3 Ru"}}, "at_the_top": {"bonds_to_the_slab_Å": {"C1–Ru(s)": [1.95, 2.02, 2.14], "C2–Ru(s)": [2.31], "C8–Ru(s)": [2.03, 2.03, 2.11], "H9–Ru(s)": [1.88], "O14–Ru(s)": [2.13, 2.17], "O15–Ru(s)": [2.05, 2.1, 2.21]}, "own_bonds_Å": {"C1–C2": 1.41, "C2–C3": 1.5, "C2–C7": 1.52, "C7–C8": 1.53, "C7–C10": 1.51, "C7–O14": 1.49}, "bader_charge_e": -1.95, "bader_charges_e": {"C1": -0.47, "C2": -0.07, "C3": 0.04, "C7": 0.44, "C8": -0.6, "C10": 0.03, "O14": -0.89, "O15": -0.92}, "work_function_eV": {"clean": 5.3, "with_it": 4.46}, "d_band_centre_of_the_bonded_atoms_when_clean_eV": -1.46, "largest_move_of_a_slab_atom_Å": 0.2, "wavenumbers_cm-1": "1571i 122 131 152 222 229 242 268 274 295 316 341 355 427 455 463 492 540 563 600 625 714 771 796 908 968 998 1039 1074 1133 1231 1346 1347 1356 1415 1419 1432 1434 1462 2916 2945 2978 3007 3021 3025", "structure_Å": "C1 0.00 0.00 1.30; C2 0.78 -0.64 2.28; C3 1.67 0.06 3.27; H4 2.60 -0.50 3.44; H5 1.92 1.06 2.91; H6 1.15 0.15 4.24; C7 0.48 -2.13 2.42; C8 1.41 -2.66 1.33; H9 2.24 -3.84 1.74; C10 0.51 -2.76 3.79; H11 0.30 -3.83 3.70; H12 -0.26 -2.30 4.43; H13 1.50 -2.63 4.26; O14 -0.83 -2.40 1.78; O15 2.72 -5.01 1.42; Ru(s) -1.33 -1.02 0.18; Ru(s) 1.52 -0.94 0.12; Ru(s) 0.10 1.50 0.06; Ru(s) -0.02 -3.38 0.07; Ru(s) 2.87 -3.29 0.06; Ru(s) 1.38 -5.73 0.05; Ru(s) 4.18 -5.68 0.07"}}, "run_times": ["a search for a fragment's poses with the learned potential PET-MAD (78 atoms): 435 s on 16 vCPUs (AMD EPYC).", "a search for a step's saddles with the learned potential PET-MAD (79 atoms): 1,000 s on 16 vCPUs (AMD EPYC).", "rev-vdW-DF2 search for a saddle and its ends in our DFT code, with the learned potential PET-MAD choosing the steps, 2 runs (79 atoms): 410 to 503 s each on 16 vCPUs (AMD EPYC).", "rev-vdW-DF2 relaxation of a slab in our DFT code (64 atoms): 29 s on 16 vCPUs (AMD EPYC).", "rev-vdW-DF2 single point on a slab in our DFT code, with a search for lower electronic states, 3 runs (64 to 79 atoms): 18 to 319 s each on 16 vCPUs (AMD EPYC).", "r²SCAN+rVV10 single point on a slab in our DFT code, with a search for lower electronic states, 2 runs (64 to 79 atoms): 115 to 147 s each on 16 vCPUs (AMD EPYC).", "optB88-vdW single point on a slab in our DFT code, with a search for lower electronic states, 2 runs (64 to 79 atoms): 35 to 53 s each on 16 vCPUs (AMD EPYC).", "RPBE single point on a slab in our DFT code, with a search for lower electronic states, 2 runs (64 to 79 atoms): 31 to 48 s each on 16 vCPUs (AMD EPYC).", "searches for saddles and their ends with a learned potential, and not DFT (79 atoms): 14 s on one shared H100.", "rev-vdW-DF2 force constants of an adsorbate by finite differences in our DFT code, 3 runs (79 atoms): 384 to 554 s each on 16 vCPUs (AMD EPYC)."]}